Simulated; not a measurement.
{"formula": "Er2SiAt2", "space_group": "P-3m1", "property": "effective masses", "method": {"name": "r²SCAN+rVV10 without spin–orbit coupling or phonons, as the bare bands' conductivity masses, averaged over each edge's carriers at 300 K", "program": "Our DFT code and BoltzTraP2 26.3.1", "known_error": "We have no test with 4f electrons in the core, and in our tests on two lead chalcogenides, of whose gaps spin–orbit coupling takes much, masses without it were about four times the measured ones or more."}, "notes": ["A carrier's mass is the harmonic mean over directions.", "The distance to the next band is the least at one k-point, among the states within 0.1 eV of the edge.", "Spin–orbit coupling on its heavy atoms can change the masses markedly.", "Real 4f levels, which are left out, can lie within the gap, and then take the place of a band edge.", "Spin–orbit coupling splits a degenerate valence top, and can make the holes' density-of-states mass lighter.", "The remaining notes are on the crystal's structure and ground state.", "Nearly all the compounds of At from which the hull is built are copies of like elements' compounds, so a missing competing phase is likelier than usual.", "Er is calculated as trivalent, with its 4f electrons held in the core, so their moment and levels are left out. Its PAW file is pslibrary's, regenerated with an added f projector that was set by agreement with VASP.", "Spin–orbit coupling, left out unless a result names it, is strong in At. In our r²SCAN tests it raised four astatides' formation energies by 0.2 eV per At atom, lowered KAtF₄'s by as much, and narrowed the astatides' gaps by up to 0.9 eV."], "caution": "Some of these results are doubtful; see the notes after them.", "values": {"electron_mass_mₑ": 0.31, "electron_masses_by_direction_mₑ": {"in the ab plane": 0.22, "along c": 1.7}, "electron_density_of_states_mass_mₑ": 1.2, "effective_density_of_conduction_states_at_300_K_per_cm3": 3.2e+19, "conduction_bottom_at": "M", "distance_to_the_next_conduction_band_eV": 2.67, "hole_mass_mₑ": 0.69, "hole_masses_by_direction_mₑ": {"in the ab plane": 0.48, "along c": 4.7}, "hole_density_of_states_mass_mₑ": 1.4, "effective_density_of_valence_states_at_300_K_per_cm3": 4.1e+19, "valence_top_at": "Γ", "distance_to_the_next_valence_band_eV": 0.0}, "structure": {"cell": {"a": 4.196, "c": 10.754}, "sites": [["Er", "2d", "1/3", "2/3", 0.1399], ["Si", "1a", 0, 0, 0], ["At", "2d", "1/3", "2/3", 0.6652]], "relaxed_in": "r²SCAN+rVV10", "starting_structure": "a guess, made by putting other elements into another crystal's structure, with its cell estimated from like compounds, by learned potentials and a fit to DFT's volumes"}, "ground_state": {"method": "r²SCAN+rVV10", "program": "our DFT code", "energy_above_hull_meV_per_atom": 0, "magnetic_order_without_4f_moments": "none"}, "notes_on_the_results": {"notes": ["Two bands meet at the valence top, to within 5 meV.", "Spin–orbit coupling, which is left out, may take much of so narrow a gap or invert it, which would make these masses false.", "The remaining notes are on the crystal's structure and ground state.", "A further run in VASP shows that spin–orbit coupling may open, close or invert a gap in the ground state.", "In r²SCAN+rVV10, a gap as narrow as this crystal's is often half the real one, or less."]}, "run_times": {"this_property": ["Our DFT code, r²SCAN+rVV10 single point with band energies, 2 runs (5 atoms, 144 k-points): 21 s (bands at 50 k-points) and 44 s (bands at 169 k-points) on 4 vCPUs (Intel Xeon).", "Our DFT code, r²SCAN+rVV10 single point with band energies, 4 runs (5 atoms, 144 k-points): from 10 s (bands at 247 k-points) to 24 s (bands at 320 k-points) on 16 vCPUs (Intel Xeon), summing to 64 s.", "BoltzTraP2, band interpolation and Boltzmann transport (5 atoms, 3 bands, 673 irreducible k-points): 44 s on 4 vCPUs (AMD EPYC).", "Together these used 24 vCPU-minutes."]}}